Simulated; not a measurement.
{"material": "amorphous Ge₄₀Te₅₃S₇", "nominal_atomic_percent": {"Ge": 40.0, "S": 7.0, "Te": 53.0}, "how_its_cells_were_made": "A learned potential (a NEP) cooled 6 melts of about 100 atoms (starting temperature 1200 K) at 0.7 to 2.1 K/ps, under 0.3 GPa, and another, PET-MAD, annealed them. VASP, in r²SCAN+rVV10 without spin, then relaxed each glass's atoms and volume at 0 K. The melts were cooled under a load, which was chosen to bring six trial glasses near their measured densities. So fast a quench leaves more disorder than a real glass has, and the composition may really crystallise or unmix.", "cell": "Number 2 of 6. One cell's values scatter about the glass's.", "atoms_in_the_cell": {"Ge": 40, "S": 7, "Te": 53}, "structure": {"method": "A learned potential's quench, last relaxed in r²SCAN+rVV10 by our DFT code.", "cubic_cell_side_angstrom": 14.568, "positions_angstrom": {"Ge": [[6.35, 3.98, 1.9], [1.89, 4.84, 8.17], [10.18, 6.05, 2.24], [6.95, 2.39, 6.65], [10.6, 8.64, 12.0], [2.09, 12.3, 3.92], [1.76, 6.77, 2.98], [10.39, 13.51, 4.74], [12.32, 5.62, 13.33], [4.02, 9.27, 3.66], [10.63, 14.4, 8.4], [10.9, 10.2, 8.36], [2.03, 1.29, 2.26], [2.99, 3.48, 1.66], [13.42, 3.49, 6.21], [13.31, 4.14, 1.98], [9.29, 7.64, 3.91], [1.44, 12.23, 14.46], [13.78, 7.46, 10.74], [4.42, 9.3, 7.19], [6.28, 8.53, 4.5], [8.51, 2.89, 9.59], [9.62, 2.59, 1.65], [4.85, 4.33, 10.49], [4.63, 14.21, 9.76], [7.73, 14.19, 11.38], [2.93, 8.15, 11.07], [8.62, 13.11, 7.66], [2.27, 2.43, 8.94], [1.13, 0.05, 11.45], [6.09, 0.38, 0.69], [4.01, 9.57, 0.0], [9.45, 13.81, 0.33], [2.48, 13.25, 7.26], [12.99, 14.28, 14.23], [8.07, 6.6, 7.37], [12.83, 12.19, 6.19], [7.06, 11.62, 13.72], [13.7, 8.95, 4.08], [0.3, 7.15, 7.03]], "S": [[1.09, 8.21, 9.72], [8.01, 9.33, 3.26], [7.0, 1.46, 8.81], [14.31, 5.94, 12.28], [12.77, 9.24, 11.69], [9.56, 11.27, 6.79], [6.63, 9.26, 6.64]], "Te": [[14.24, 1.8, 3.15], [4.93, 9.17, 9.77], [3.94, 11.75, 1.43], [5.38, 13.29, 12.67], [1.15, 5.12, 0.84], [3.86, 0.94, 7.34], [10.48, 1.34, 10.55], [1.96, 9.7, 12.93], [11.97, 10.85, 0.79], [3.54, 2.11, 11.25], [12.51, 6.65, 8.6], [4.18, 11.74, 5.89], [12.39, 6.95, 1.03], [14.15, 12.86, 1.76], [2.49, 0.2, 14.4], [7.79, 14.34, 5.53], [13.75, 6.36, 4.55], [9.43, 12.28, 12.58], [11.43, 10.16, 3.4], [12.41, 12.52, 8.94], [3.14, 7.54, 5.66], [8.23, 1.33, 13.77], [0.4, 13.84, 5.78], [4.9, 3.2, 14.41], [11.51, 1.04, 6.22], [6.74, 12.29, 9.22], [10.37, 6.06, 11.7], [1.5, 3.59, 5.83], [9.25, 3.98, 7.31], [3.76, 6.0, 12.26], [7.28, 6.01, 4.78], [10.7, 3.99, 3.75], [12.02, 3.19, 14.12], [14.03, 12.66, 12.32], [8.09, 5.61, 0.7], [14.56, 9.97, 6.34], [0.03, 1.05, 9.15], [13.44, 3.81, 9.0], [10.38, 7.76, 6.23], [4.24, 7.48, 1.6], [2.38, 12.45, 9.7], [0.19, 1.74, 13.69], [0.78, 9.13, 2.11], [7.33, 1.81, 2.95], [6.31, 9.15, 13.32], [3.7, 14.52, 3.71], [9.74, 9.1, 14.42], [4.4, 4.53, 3.59], [7.3, 4.4, 11.37], [10.97, 0.28, 2.32], [4.74, 4.88, 7.98], [9.0, 9.95, 10.35], [7.53, 12.54, 1.62]]}}, "density": {"method": "The volume that VASP's r²SCAN+rVV10 gave after the learned potential's quench.", "known_error": "It was about 4% under the measured density in 32 chalcogenide glasses and films.", "g_per_cm3": 5.31}, "thermal_conductivity": {"method": "Calculated by the harmonic theory of Allen and Feldman, in r²SCAN+rVV10 without spin, by our plane-wave PAW DFT code. That relaxed the cell's atoms again at its volume, to 0.003 eV/Å, and found its force constants by perturbation theory, at 300 eV and Γ. They were interpolated to 4×4×4 wavevectors. The long-ranged forces of the Born charges are left out in this cell, where the filled and empty levels at that k-point, which may be a defect's, lie within 0.5 eV, and the levels there are smeared by 0.05 eV. A mode's diffusivity sums its couplings to the others by the heat flux, and we gave that sum's delta function a Gaussian's standard deviation of 0.33 meV, which is four spacings of the lower half of the modes. The modes have Bose–Einstein statistics, and the structure is frozen at every temperature. Anharmonicity, the long free paths of sound waves, any electrons' heat and a film's interfaces are left out.", "known_error": "It usually reads low, and it failed its check on changes. For about 35 chalcogenide glasses and films at room temperature, it gave a median of about 0.75 of the measured value, and 0.6 to 1.15 for eight in ten. Most bulk selenides read about 0.7, as did Ge₂Sb₂Te₅, the best-measured film, while one laboratory's films and two Te-rich glasses mostly read high. It followed the changes among bulk Ge–Ga–Se glasses, but among like tellurides it did worse than assuming none. Other temperatures are unchecked, and many such glasses soften or crystallise below 600 K.", "at_300_k_w_per_m_k": 0.152, "along_x_y_and_z_at_300_k_w_per_m_k": [0.151, 0.155, 0.149], "by_temperature_w_per_m_k": {"100 K": 0.141, "150 K": 0.147, "200 K": 0.15, "250 K": 0.151, "300 K": 0.152, "400 K": 0.152, "500 K": 0.153, "600 K": 0.153}}, "notes_on_the_results": {"remarks": ["1 of the 6 melts showed Bragg peaks at first, and ended amorphous only when cooled again, faster."]}, "run_times": ["r²SCAN+rVV10 relaxation, perturbation theory and Allen–Feldman sums in our DFT code (100 atoms): 925 s on 16 vCPUs (AMD EPYC)."]}